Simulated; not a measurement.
{"formula": "Ba3Zn2As4", "space_group": "C2/m", "property": "Seebeck coefficient against doping and temperature", "of": {"carriers": "holes"}, "method": {"name": "Boltzmann equation at a constant relaxation time, on r²SCAN's bands with spin–orbit coupling and without rVV10", "program": "The DFT code and BoltzTraP2 26.3.1", "known_error": "In our tests on six undoped semimetals at 300 K, it had the wrong sign in four, and missed the measured coefficients by 9 to 177 μV/K. In later tests with the DFT code on ScAs and WSi₂, whose bands overlap by over 1 eV, it had the right signs, and missed their small coefficients by up to 7 μV/K. In our tests on 18 doped crystals with gaps under 1 eV in r²SCAN, it missed 76 measured coefficients by 24 μV/K in the median, and nine in ten by under 100."}, "notes": ["BoltzTraP2 interpolated the bands from 678 k-points that symmetry leaves distinct, and misses further points near the edges by about 1 meV.", "Each mass is that of one parabolic band with as many holes and the same conductivity or Seebeck coefficient. Those are of the holes alone, and count the undoped crystal's own among them.", "While one sign of carrier conducts, the coefficient depends on how the relaxation time changes with energy, and not on its length. The second set of values has scattering in proportion to the density of states, which in doped crystals missed measurements by more, nearly always falling short, and sometimes had the wrong sign. Among undoped semimetals it had the measured sign in CoSi, NbP, NbAs, TaAs and ScAs, but on r²SCAN's bands not in Fe₂VAl.", "Doping only moves the Fermi level in the static crystal's bands, which is crude at 10²¹ per cm³. Phonon drag and polarons are left out, and whether the crystal can be so doped or so heated isn't calculated."], "caution": "Some of these results are doubtful; see the notes after them.", "structure": {"cell": {"a": 16.849, "b": 4.467, "c": 7.201, "beta": 113.36}, "sites": [["Ba", "2a", 0, 0, 0], ["Ba", "4i", 0.1444, 0, 0.5835], ["Zn", "4i", 0.3297, 0, 0.0395], ["As", "4i", 0.2062, 0, 0.1625], ["As", "4i", 0.4887, 0, 0.3198]], "relaxed_in": "r²SCAN+rVV10", "starting_structure": "a measured one from the Crystallography Open Database"}, "values": {"net_doping_per_cm3": [1e+18, 1e+19, 1e+20, 1e+21], "seebeck_coefficient_microvolt_per_K": {"300 K": [-8, -4, 31, 10], "600 K": [-11, -9, 10, 22], "900 K": [-16, -15, -1, 33]}, "seebeck_coefficient_with_scattering_by_density_of_states_microvolt_per_K": {"300 K": [-16, -11, 25, -18], "600 K": [-29, -26, -1, -22], "900 K": [-43, -42, -26, -18]}, "seebeck_coefficient_by_axis_microvolt_per_K": {"best conducting": {"300 K": [-13, -9, 18, 11], "600 K": [-37, -35, -16, 26], "900 K": [-50, -49, -36, 41]}, "second": {"300 K": [-4, 1, 46, 6], "600 K": [17, 19, 37, 9], "900 K": [20, 22, 34, 8]}, "third": {"300 K": [17, 19, 33, 52], "600 K": [39, 39, 45, 105], "900 K": [80, 81, 92, 152]}}, "conductivity_over_relaxation_time_1e18_per_ohm_m_s": {"300 K": [12, 12, 13, 31], "600 K": [17, 17, 17, 30], "900 K": [20, 20, 20, 29]}, "conductivity_over_relaxation_time_by_axis_1e18_per_ohm_m_s": {"best conducting": {"300 K": [20, 20, 21, 54], "600 K": [26, 26, 25, 53], "900 K": [32, 32, 30, 51]}, "second": {"300 K": [17, 17, 18, 37], "600 K": [23, 23, 25, 35], "900 K": [27, 27, 28, 33]}, "third": {"300 K": [0.66, 0.66, 0.75, 2.6], "600 K": [0.75, 0.75, 0.81, 2.8], "900 K": [0.84, 0.85, 0.92, 3.2]}}, "undoped_seebeck_coefficient_microvolt_per_K": {"300 K": -9, "600 K": -11, "900 K": -16}, "undoped_seebeck_coefficient_with_scattering_by_density_of_states_microvolt_per_K": {"300 K": -16, "600 K": -29, "900 K": -43}, "undoped_seebeck_coefficient_by_axis_microvolt_per_K": {"best conducting": {"300 K": -14, "600 K": -37, "900 K": -50}, "second": {"300 K": -4, "600 K": 17, "900 K": 20}, "third": {"300 K": 17, "600 K": 39, "900 K": 80}}, "undoped_conductivity_over_relaxation_time_1e18_per_ohm_m_s": {"300 K": 12, "600 K": 17, "900 K": 20}, "undoped_conductivity_over_relaxation_time_by_axis_1e18_per_ohm_m_s": {"best conducting": {"300 K": 20, "600 K": 26, "900 K": 32}, "second": {"300 K": 17, "600 K": 23, "900 K": 27}, "third": {"300 K": 0.66, "600 K": 0.74, "900 K": 0.84}}, "undoped_carriers_of_each_sign_per_cm3": {"300 K": 6.4e+19, "600 K": 1.2e+20, "900 K": 1.7e+20}, "fermi_level_below_the_valence_band_top_eV": {"300 K": [0.05, 0.05, 0.08, 0.37], "600 K": [0.05, 0.05, 0.08, 0.35], "900 K": [0.04, 0.05, 0.08, 0.33]}, "conductivity_mass_in_electron_masses": {"300 K": [0.29, 0.29, 0.34, 0.9], "600 K": [0.42, 0.42, 0.45, 0.94], "900 K": [0.53, 0.53, 0.56, 0.99]}, "seebeck_mass_in_electron_masses": {"300 K": [0.9, 0.91, 0.89, 0.33], "600 K": [0.75, 0.75, 0.72, 0.37], "900 K": [0.67, 0.66, 0.64, 0.46]}, "highest_power_factor_over_relaxation_time_1e10_W_per_m_K2_s": {"300 K": 2.7, "600 K": 2.5, "900 K": 3.2}, "doping_at_that_power_factor_per_cm3": {"300 K": 2e+20, "600 K": 4e+20, "900 K": 8e+20}, "seebeck_coefficient_at_that_power_factor_microvolt_per_K": {"300 K": 41, "600 K": 34, "900 K": 35}, "overlap_of_these_bands_eV": 0.07}, "ground_state": {"method": "r²SCAN+rVV10", "program": "dft", "energy_above_hull_meV_per_atom": 3, "magnetic_order": "none"}, "notes_on_the_results": {"notes": ["The undoped crystal's own electrons and holes change the coefficient by 10 μV/K or more up to 10²⁰ per cm³ at 300 K, up to 10²⁰ at 600 K and up to 10²⁰ at 900 K, and the second set's often at heavier doping and lower temperature too. Those values, of which some even have their sign reversed, hang on the overlap, and on giving electrons and holes the same relaxation time. r²SCAN can close a real gap. HSE06 gives these bands no gap.", "The bands have an overlap of 0.07 eV, against an overlap of 0.11 eV without spin–orbit coupling. A narrow gap or an overlap can change much with the method, and these results with it.", "Within 0.3 eV of their top, the valence bands have maxima at a point near k = (0.69, 0, −0.38) (2 valleys). Here k is in the reciprocal axes of the conventional cell. Valleys with a barrier of under 15 meV between them count as one.", "If the real crystal has a gap, even HSE06 may leave it too narrow or closed, since the structure was relaxed without one, which can move the bonds that set it.", "The undoped values hang on the overlap, and the coefficient above all on the assumption that electrons and holes have the same relaxation time.", "The values without an axis are for grains of all orientations side by side. In so low a symmetry the axes are the conductivity's principal ones, which are found anew at each doping and temperature. It can conduct under 5% as well along the third as it does at best, so the coefficient there is of little use, and a few carriers of the other sign can set it.", "The highest power factor is sought among the dopings of 10¹⁷ to 10²¹ per cm³ that give the coefficient the carriers' own sign, and leave the Fermi level within 0.5 eV of the overlap. At 300, 600 and 900 K its coefficient is under 100 μV/K in size, so the carriers' own conduction of heat would leave a poor thermoelectric.", "The remaining notes are on the crystal's structure and ground state.", "The ground state's bands, in r²SCAN+rVV10, touch or overlap only slightly, and that functional can close a real gap."]}, "run_times": {"this_property": ["r²SCAN single point (9 atoms, 50 k-points): 8 s on 4 vCPUs (AMD EPYC).", "r²SCAN single point (9 atoms, 384 k-points): 11 s on 16 vCPUs (AMD EPYC).", "r²SCAN single point with band energies, 3 runs (9 atoms, 200 k-points): from 10 s (bands at 52 k-points) to 20 s (bands at 282 k-points) on 16 vCPUs (AMD EPYC), summing to 41 s.", "r²SCAN+SOC single point with band energies, 4 runs (9 atoms, 243 k-points): from 38 s (bands at 50 k-points) to 1.7 min (bands at 129 k-points) on 16 vCPUs (AMD EPYC), summing to 5.0 min.", "BoltzTraP2, band interpolation and Boltzmann transport (9 atoms, 6 bands, 678 irreducible k-points): 21 s on 4 vCPUs (Intel Xeon).", "BoltzTraP2, band interpolation and search for valleys (9 atoms, 6 bands, 678 irreducible k-points): 18 s on 4 vCPUs (Intel Xeon).", "Together these used 97 vCPU-minutes."]}}